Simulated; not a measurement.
{"formula": "BaMgGa3", "space_group": "I-4m2", "property": "Bader charges", "method": {"name": "r²SCAN, with Bader's analysis of the density", "program": "our DFT code", "known_error": "In our tests on over 100 crystals, our DFT code's and VASP's mean charges of an element differed by 0.01 e in the median, and by about 0.3 e at most, in perchlorates, where our DFT code's match a calculation with all the electrons."}, "notes": ["Sites are numbered by element in the order of the structure's list, and are given only where an element's atoms differ by 0.05 e or more.", "A Bader charge is not an oxidation state: in a salt it's usually smaller, and in an alloy it also counts how the atoms share the space.", "Our own script averages the atoms' charges, and gives any maximum of the density on a bond between two like atoms of a non-metal or metalloid to those atoms.", "Electrons between the atoms, as in an electride, count as an atom's unless the density has a maximum there."], "structure": {"cell": {"a": 4.543, "c": 11.481}, "sites": [["Ba", "2a", 0, 0, 0], ["Mg", "2c", 0, 0.5, 0.25], ["Ga", "2d", 0, 0.5, 0.75], ["Ga", "4e", 0, 0, 0.3854]], "relaxed_in": "r²SCAN", "starting_structure": "a calculated one from the Alexandria database"}, "values": {"mean_charges_e": {"Ba": 1.18, "Mg": 1.42, "Ga": -0.87}, "charges_of_unlike_sites_e": {"Ga1": -0.46, "Ga2": -1.07}, "mean_basin_volumes_Å3": {"Ba": 27.2, "Mg": 8.1, "Ga": 27.7}}, "ground_state": {"method": "r²SCAN", "program": "our DFT code", "energy_above_hull_meV_per_atom": 0, "magnetic_order": "none"}, "run_times": {"this_property": ["Our DFT code, r²SCAN single point with Bader charges (5 atoms, 864 k-points): 22 s on 4 vCPUs (AMD EPYC)."]}}